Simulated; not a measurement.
{"formula": "LiCuO", "space_group": "I4/mmm", "property": "point defect", "of": {"defect": "interstitial Li"}, "method": {"name": "HSE06 supercell at one k-point, with the atoms held where r²SCAN left them after a search in PBEsol, and corrected for its size", "program": "VASP 6.6.1, with our DFT code for the band gap and the permittivities, and pydefect 0.10.1 for the correction"}, "notes": ["Charges from +1 to −1 were calculated, in a supercell of 96 atoms whose images lie 11.4 Å apart. There, at one mean-value k-point, away from Γ, VASP relaxed eleven defect structures with PBEsol, and then, with r²SCAN, the best at each charge that the defect held. A relaxation stops, often at its first step in the second functional, once it is predicted to gain under 4 meV more in the first or 8 meV in the second, and that gain is counted. One that runs out of steps may have up to 50 meV left. The size correction (after Kumagai and Oba) uses a static permittivity of 6.4 to 8.6 by axis.", "Only its likeliest places were calculated, so a lower one may have been missed. Only the nearest neighbours are listed, so longer bonds may be left out.", "The remaining notes are on the crystal's structure and ground state.", "r²SCAN puts Cu's and Ag's filled d levels too high, so such a compound's gap is typically 0.8 to 1.5 eV too narrow, and can close."], "caution": "Some of these results are doubtful; see the notes after them.", "values": {"host_band_gap_eV": 2.29, "stable_charges": [1, 0], "further_charges_may_be_stable": true, "transition_levels": [{"charges": "+1/0", "above_valence_band_eV": 1.07, "below_conduction_band_eV": 1.23}]}, "structure": {"cell": {"a": 8.394, "c": 3.824}, "sites": [["Li", "8i", 0.3518, 0, 0], ["Cu", "8h", 0.3412, 0.3412, 0], ["O", "8j", 0.1904, 0.5, 0]], "relaxed_in": "r²SCAN", "starting_structure": "a measured one from the Crystallography Open Database"}, "ground_state": {"method": "r²SCAN", "program": "our DFT code", "energy_above_hull_meV_per_atom": 0, "magnetic_order": "none"}, "notes_on_the_results": {"notes": ["VASP then ran HSE06 on four of the defect's structures and on the perfect cell, with the atoms held. Those are the states that were stable in r²SCAN or might become so, and the hybrid hasn't tested any other charge. The valence-band top is the perfect cell's highest level, moved by r²SCAN's step from its k-point to the true top, and the gap of 2.3 eV is HSE06's by our DFT code.", "The study in r²SCAN has these doubts. A charge more negative than 0 would be unusual for this defect, and isn't counted. Whether a charge more negative than 0 is stable isn't known, since that turns on an energy that this method can't give. The hybrid ran only on its structures, so a level beside a charge of −1 isn't settled here either.", "As the Fermi level rises through the gap, the defect's charge seems to go from +1 to 0, then −1. (+1/0) lies 1.07 eV above the valence-band top and 1.23 eV below the conduction-band bottom. (0/−1) isn't settled, and came out 1.81 eV above the valence-band top and 0.49 eV below the conduction-band bottom.", "At a charge of +1, it has 2 O at 1.83 Å, and one Cu atom has moved 2.8 Å away from it. At a charge of 0, with one unpaired electron and 63% of the atoms' spin on seven Cu, it has 2 O at 1.84 Å, and one Cu atom has moved 2.8 Å away from it. At a charge of −1, it has 2 O at 1.86 Å, and one Cu atom has moved 2.8 Å away from it.", "At a charge of −1 the defect has more electrons than its kind usually holds. The extra electrons may be trapped on the host's atoms beside it, and no run shows whether they would be lower if trapped far away. At charges of +1 and −1, three of the structures began with this Li exchanged with a nearby Cu. Low-lying results were relaxed at neighbouring charges too. The promising ones were relaxed with r²SCAN too, and were to count only where they lay over 0.05 eV below the best other structure. In VASP's runs with r²SCAN, those led to a lower structure than the rest of the search did, by 0.24 eV at +1, 1.14 eV at 0 and 2.08 eV at −1. At +1 the hybrid was run both on the best of those structures and on the best other one, and took the lower by its own energies. At +1, 0 and −1 this Li has taken the place of one Cu, and lies 0.04 to 0.12 Å from that site. So the defect is there really Li on Cu's site, with an interstitial Cu 2.65 to 2.87 Å away. At +1 that Cu has 7 Cu at 2.53 to 2.59 Å and 5 Li at 2.87 to 3.06 Å. No barrier between the forms was calculated, so a higher one may persist, with other levels. At +1 a structure with this Li on Cu's site and one with it as an ordinary interstitial are about equally low, so which of them the defect takes is uncertain. Once this Li has the site of one Cu, and that atom lies about 3.2 Å away or more, the two are taken as separate defects, and aren't counted here. In PBEsol such a pair lies below the structure that is counted, by about 0.1 eV at +1, with the Cu 4.1 Å away. So there, and perhaps at other charges, the defect is only metastable. Once it has parted, its energies, levels and stable charges would be those two defects', and not these."], "on_the_method": {"known_error": "This sort of defect wasn't checked systematically, but donors' levels deeper than 0.1 eV were 0.3 eV from measured ones on average, and anion vacancies' 0.5 eV."}}, "run_times": {"this_property": ["Our DFT code, r²SCAN single point (12 atoms, 81 k-points): 9 s on 4 vCPUs (AMD EPYC).", "Our DFT code, HSE06 single point with band energies (12 atoms, 192 k-points, bands at 2 k-points): 51 s on 16 vCPUs (AMD EPYC).", "Our DFT code, r²SCAN single point with band energies (12 atoms, 192 k-points, bands at 4 k-points): 8 s on 4 vCPUs (AMD EPYC).", "Our DFT code, r²SCAN DFPT Γ-point phonons, permittivity and Born charges with their ground state (12 atoms, 160 k-points, further k-points of its own for the field's response): 24 s on 16 vCPUs (AMD EPYC).", "pydefect, finite-size charge corrections, 15 runs: 2 to 4 s each on 4 vCPUs, summing to 44 s.", "Its runs, timed or not, include those on the perfect crystal, and the semilocal search for the defect's structures."]}}